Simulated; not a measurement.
{"formula": "TiPt", "space_group": "Pmma", "property": "relaxed structure and ground state", "method": {"name": "PBE+D3", "program": "dft", "in_general": "The crystal is relaxed with density functional theory in a plane-wave PAW code, using PBE+D3, with spin. That is PBE, a GGA functional, with the D3(BJ) correction for dispersion forces. DFT starts from a learned potential's guess (PET-MAD or PET-OMat) where that lies near the starting structure, and from the starting structure too where the guess goes far. A few collinear magnetic orders are tried wherever a moment survives, and the relaxation keeps the starting symmetry unless such an order lowers it. All this is at 0 K, for perfectly ordered crystals, without zero-point energy, spin–orbit coupling or a Hubbard U."}, "values": {"volume_Å3_per_atom": 15.09, "density_g_per_cm3": 13.37, "formation_energy_eV_per_atom": -0.948, "band_gap_eV": 0.0, "magnetic_order": "none"}, "structure": {"cell": {"a": 4.574, "b": 2.74, "c": 4.815}, "sites": [["Ti", "2e", 0.25, 0, 0.195], ["Pt", "2f", 0.25, 0.5, 0.6878]], "relaxed_in": "PBE+D3", "starting_structure": "a calculated one from the Materials Project", "before_relaxation": {"space_group": "Pmma", "cell": {"a": 4.6, "b": 2.768, "c": 4.85}, "sites": [["Ti", "2e", 0.25, 0, 0.1988], ["Pt", "2f", 0.25, 0.5, 0.6878]]}}, "notes_on_the_results": {"notes": ["Relaxed TiPt: space group Pmma, 4 atoms in the primitive cell, 15.09 Å³ per atom, 13.37 g/cm³", "Neighbours: Ti has 8 Pt (4 at 2.73, 2 at 2.74 and 2 at 2.80 Å) and 4 Ti (2 at 2.74 and 2 at 2.96 Å) [anticuboctahedron]. Pt has 8 Ti (4 at 2.73, 2 at 2.74 and 2 at 2.80 Å) and 4 Pt (2 at 2.74 and 2 at 2.92 Å) [anticuboctahedron].", "Formation energy: −0.948 eV per atom, from ω-Ti (space group P6/mmm; PBE+D3 puts this form 15 meV per atom lower than hcp Ti) and fcc Pt (space group Fm-3m).", "Magnetism: no moments. No lower state came from starting with parallel or opposed spins.", "Band gap (PBE+D3): none, so it is a metal. The density of states at the Fermi level, averaged over about 0.1 eV, is 0.97 per eV per atom."]}, "run_times": {"this_calculation": ["PBE+D3 single point, 17 runs: from 3 s (4 atoms, 144 k-points, spin-polarised) to 24 s (8 atoms, 256 k-points, spin-polarised, light settings) on 4 vCPUs, summing to 2.8 min.", "PBE+D3 relaxation (4 atoms, 600 k-points, 6 steps): 6 s on 4 vCPUs (AMD EPYC).", "PBE+D3 relaxation (4 atoms, 3,400 k-points, 4 steps): 20 s on 16 vCPUs (AMD EPYC).", "PBE+D3 single point with band energies (4 atoms, 672 k-points, bands at 568 k-points): 8 s on 4 vCPUs (AMD EPYC).", "s-dftd3, D3 dispersion energies at several volumes (4 atoms): 1 s on 4 vCPUs (AMD EPYC).", "Together these used 17 vCPU-minutes."]}}